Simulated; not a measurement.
{"formula": "Mg2Sn9O13", "space_group": "C2/m", "property": "plasma frequency and Fermi velocity", "method": {"name": "r²SCAN", "program": "The DFT code and BoltzTraP2 26.3.1", "known_error": "In our tests on 28 metals, its plasma frequencies missed the measured ones by 13% in the median and were mostly too high, most of all in the magnets Fe and FeSn, at 1.7 and 2.6 times the measured."}, "notes": ["BoltzTraP2 interpolated the bands from 482 irreducible k-points. The sums over the Fermi surface are at 300 K, without spin–orbit coupling. The plasma frequency is Drude's, unscreened. All electrons are taken to have one mean free path λ, which isn't calculated. Correlations that make electrons heavier are left out."], "caution": "Some of these results are doubtful; see the notes after them.", "structure": {"cell": {"a": 15.89, "b": 3.153, "c": 16.152, "beta": 116.1}, "sites": [["Mg", "4i", 0.0802, 0, 0.2672], ["Sn", "2a", 0, 0, 0], ["Sn", "4i", 0.1928, 0, 0.5773], ["Sn", "4i", 0.3022, 0, 0.8226], ["Sn", "4i", 0.3599, 0, 0.1112], ["Sn", "4i", 0.4809, 0, 0.3702], ["O", "2d", 0, 0.5, 0.5], ["O", "4i", 0.0702, 0, 0.3879], ["O", "4i", 0.0902, 0, 0.1386], ["O", "4i", 0.1189, 0, 0.6621], ["O", "4i", 0.3223, 0, 0.7048], ["O", "4i", 0.4253, 0, 0.0187], ["O", "4i", 0.4791, 0, 0.2347]], "relaxed_in": "r²SCAN", "starting_structure": "a calculated one from the Alexandria database"}, "values": {"plasma_frequency_eV": 3.18, "rms_fermi_velocity_1e5_m_per_s": 11.4, "resistivity_times_mean_free_path_1e-16_ohm_m2": 55.7, "lowest_plasma_frequency_eV": 0.07, "highest_plasma_frequency_eV": 5.5, "resistivity_times_mean_free_path_along_best_axis_1e-16_ohm_m2": 18.6, "resistivity_times_mean_free_path_along_worst_axis_1e-16_ohm_m2": null}, "ground_state": {"method": "r²SCAN", "program": "dft", "energy_above_hull_meV_per_atom": 120, "magnetic_order": "none"}, "notes_on_the_results": {"notes": ["The plasma frequency is 5.50 eV along b, 0.28 along a and 0.07 normal to the ab plane, with a root mean square of 3.18. On their own k-mesh, these sums have 0.045 states per eV and atom at the Fermi level.", "The resistivity times λ is 18.6 × 10⁻¹⁶ Ω m² along b, 6300 along a and over 100000 normal to the ab plane, with a harmonic mean of 55.7. A product of over 999 isn't given as a value, since it is only rough, and the k-mesh's noise can make it far too low.", "A plasma frequency under 0.2 eV may be mostly the k-mesh's noise.", "Its free electrons move almost only along one direction. Such a metal often opens a gap by a Peierls distortion, which needs a larger cell or less symmetry than the relaxation allows."]}, "run_times": {"this_property": ["r²SCAN single point with band energies, 5 runs (24 atoms, 225 k-points): from 28 s (bands at 64 k-points) to 55 s (bands at 482 k-points) on 16 vCPUs (AMD EPYC), summing to 3.4 min.", "BoltzTraP2, band interpolation and Boltzmann transport, 3 runs (24 atoms, 4 bands): from 2 s (64 irreducible k-points) to 4 s (482 irreducible k-points) on 4 vCPUs (Intel Xeon), summing to 8 s.", "Together these used 55 vCPU-minutes."]}}